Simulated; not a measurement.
{"step": "CHC(O)CCHO* → CC(O)CCHO* + H*", "face": "Ir(100)", "about": "Part of a network of reactions for the thermal atomic layer deposition of Ir on itself. The slab was cut from the crystal at rev-vdW-DF2's lattice (a = 3.859 Å), and is 7.7 Å thick, with its lowest 60% of atoms held. In rev-vdW-DF2 its surface energy is 22% above that of the lowest face that was tried, (111). In rev-vdW-DF2's tests of this slab with Cl, CO and an adatom, a finer k-mesh than the energies' moved an energy of adsorption by up to 0.009 eV (0.5%), a wider cell (where the site was the same) by 0.02 eV (0.9%), and more held layers by 0.06 eV (3.3%), where the percentages are of those energies' mean size. This face is as it was cut. A real clean Ir(100) takes on a denser, nearly hexagonal top layer, which many adsorbates undo, and which wasn't calculated.", "method": "Plane-wave PAW DFT in our DFT code. rev-vdW-DF2 made the structures and vibrations, from starts that learned potentials proposed, and r²SCAN+rVV10, optB88-vdW and RPBE are single points on those structures. optB88-vdW is close kin to rev-vdW-DF2, so their agreement shows little, and RPBE has no dispersion, so it binds large fragments too weakly. A star marks what is adsorbed. Each fragment is alone in its cell on a clean face, where a film that grows is crowded and rough. Energies are electronic, with no zero-point energy unless they say so. The slab is Ir80, with its lowest 48 atoms held, in a cell of 1.19 nm² by 25 Å, with a dipole correction. Its k-mesh is 2×2 shifted for structures and 3×3 shifted for energies, which are extrapolated from a Gaussian smearing of 0.2 eV. Each energy had a search for lower electronic states. rev-vdW-DF2's also tested for a magnet, and the other methods have spin only where it found one. Wavenumbers are with the slab held still, so by the reduced mass the stretch of a bond to one of its atoms is too low, by up to about half where that atom is much the lighter. Reactants and products are each at their lowest found, and apart, from runs that aren't among those timed here. Atoms count as bonded within 1.22 times the sum of their covalent radii plus 0.1 Å, and hollows of different stacking aren't told apart.", "search": "The learned potential PET-MAD began 18 scans and 40 guesses with the bonds half made, and refined the lowest, which it also tried at 24 other places. Another learned potential climbed from 32 copies of the lowest tops. DFT tried 3 of the lowest paths, and a lower one may exist. Moves between sites and conformers are taken to be faster than the step. One calculator jumped between all these structures, which is the likely cause of any warning on its trajectory's energy.", "known_errors": ["Against 15 barriers of small molecules on Ru, Rh, Ir and NiAl, derived from measurements (three are those of functionals that match molecular beams, one of them RPBE), the mean absolute error was 0.41 eV (46% of the mean size) in rev-vdW-DF2, 0.50 (55%) in r²SCAN+rVV10, 0.35 (39%) in optB88-vdW and 0.16 (18%) in RPBE. On average rev-vdW-DF2 put the 7 from the gas 0.56 eV (77%) too low, the 5 splittings on the surface 0.29 eV (31%) too low and the 3 recombinations 0.28 eV (22%) too high. In rev-vdW-DF2, 29 differences between them of over 0.2 eV (0.87 on average) were 58% off, and 86% had the right sign. So rev-vdW-DF2 missed our pass mark (0.2 eV and 25%, with differences under 50% off and 85% right in sign). RPBE met it. Trends between faces are barely tested. No measured case had a halogen, a precursor or a large ligand, or was on Mo or a silicide.", "A random 162 steps were searched again on PET-MAD alone, about three times as hard and from another seed. In rev-vdW-DF2 its top was over 0.1 eV lower (about 14% of a typical barrier) in 24, and that much higher in 11. Only 10 of the lower ones were converged saddles that lead to the products, and those were at most 0.5 eV lower.", "As a test of the program alone, VASP made r²SCAN+rVV10 single points on the same structures for 1099 steps of smaller fragments without spin. Its barriers differed from our DFT code's by a mean 0.004 eV (0.6% of their mean size), and by at most 0.03."], "outcome": "The top is a saddle that was converged on DFT's forces, with a negative curvature along its mode. DFT relaxations from its two sides gave the structures before and after it. Those could stop at 0.05 eV/Å, so either may be a shelf and no true minimum.", "top_above_the_reactants_eV": {"rev-vdW-DF2": 1.06, "r²SCAN+rVV10": 1.02, "optB88-vdW": 1.11, "RPBE": 1.1, "range": "0.09 eV, 8% of their mean size (0.09 eV without RPBE)"}, "reaction_energy_eV": {"rev-vdW-DF2": 0.31, "r²SCAN+rVV10": 0.21, "optB88-vdW": 0.36, "RPBE": 0.34, "range": "0.15 eV, 49% of their mean size (0.15 eV without RPBE)", "signs": "agree"}, "rates": {"about": "By transition-state theory, at kT/h over the highest in free energy of the top and the two sides, with no tunnelling, diffusion or count of equivalent paths. Where two fragments meet, a constant is per site, and is to be multiplied by both coverages. The adsorbate's atoms vibrate harmonically on a rigid slab, with imaginary modes and those under 50 cm⁻¹ raised to that, which understates the entropy of what is loosely bound.", "°C": [200, 300, 400], "forward": {"rev-vdW-DF2_zero_point_change_to_the_top_eV": -0.16, "rev-vdW-DF2_prefactor_over_the_top_at_300_°C_per_s": "1.3e+13", "log10_rate_constant_per_s": {"rev-vdW-DF2": [3.5, 5.2, 6.5], "r²SCAN+rVV10": [3.8, 5.5, 6.7], "optB88-vdW": [2.9, 4.7, 6.1], "RPBE": [3.0, 4.9, 6.2], "range": [0.9, 0.8, 0.6], "range_without_RPBE": [0.9, 0.8, 0.6]}}, "backward": {"rev-vdW-DF2_zero_point_change_to_the_top_eV": -0.02, "rev-vdW-DF2_prefactor_over_the_top_at_300_°C_per_s": "9.8e+12", "log10_rate_constant_per_s": {"rev-vdW-DF2": [5.2, 6.6, 7.6], "r²SCAN+rVV10": [4.6, 6.1, 7.1], "optB88-vdW": [5.1, 6.5, 7.5], "RPBE": [5.1, 6.5, 7.5], "range": [0.6, 0.5, 0.5], "range_without_RPBE": [0.6, 0.5, 0.5]}}}, "in_rev-vdW-DF2": {"apart": {"CHC(O)CCHO*": "C to 2 Ir (×2); C to 1 Ir; O to 2 Ir", "CC(O)CCHO*": "C to 2 Ir (×2); C to 1 Ir; O to 2 Ir", "H*": "H to 2 Ir"}, "along_the_path": {"before": {"eV_against_the_top_on_the_structures_mesh": -1.06, "parting_C1–H2_Å": 1.1, "bonded": "C to 2 Ir (×2); C to 1 Ir; O to 2 Ir"}, "top": {"eV_against_the_top_on_the_structures_mesh": 0.0, "parting_C1–H2_Å": 1.51, "bonded": "C to 2 Ir (×2); H to 1 Ir; C to 1 Ir; O to 2 Ir"}, "after": {"eV_against_the_top_on_the_structures_mesh": -0.73, "parting_C1–H2_Å": 2.88, "bonded": "C to 2 Ir (×2); H to 2 Ir; C to 1 Ir; O to 2 Ir"}}, "at_the_top": {"bonds_to_the_slab_Å": {"C1–Ir(s)": [1.91, 1.99], "H2–Ir(s)": [1.7], "C5–Ir(s)": [2.02, 2.17], "C6–Ir(s)": [2.41], "O8–Ir(s)": [2.12, 2.18]}, "own_bonds_Å": {"C1–C3": 1.5, "C3–O4": 1.21, "C3–C5": 1.51, "C5–C6": 1.42, "C6–H7": 1.1, "C6–O8": 1.36}, "bader_charge_e": -0.9, "bader_charges_e": {"C1": -0.3, "H2": 0.04, "C3": 1.04, "O4": -1.06, "C5": -0.25, "C6": 0.5, "H7": 0.12, "O8": -0.98}, "work_function_eV": {"clean": 5.81, "with_it": 5.9}, "d_band_centre_of_the_bonded_atoms_when_clean_eV": -2.02, "largest_move_of_a_slab_atom_Å": 0.2, "wavenumbers_cm-1": "868i 74 153 215 268 286 342 352 433 451 460 508 616 702 761 827 944 1015 1082 1219 1332 1669 1781 3046", "structure_Å": "C1 0.00 0.00 1.41; H2 -1.14 -0.94 1.74; C3 -0.08 1.13 2.39; O4 -0.28 1.06 3.58; C5 0.09 2.40 1.58; C6 -0.57 3.59 1.98; H7 -1.28 3.61 2.81; O8 -0.12 4.83 1.61; Ir(s) -1.51 -0.41 0.17; Ir(s) 1.37 -0.40 0.13; Ir(s) -1.48 2.39 0.09; Ir(s) 1.40 2.36 0.04; Ir(s) -1.52 5.11 0.05; Ir(s) 1.39 5.08 0.05"}}, "run_times": ["a search for a fragment's poses with the learned potential PET-MAD (88 atoms): 634 s on 16 vCPUs (AMD EPYC).", "a search for a step's saddles with the learned potential PET-MAD (88 atoms): 1,199 s on 16 vCPUs (Intel Xeon).", "rev-vdW-DF2 search for a saddle and its ends in our DFT code, with the learned potential PET-MAD choosing the steps, 2 runs (88 atoms): 485 to 2,273 s each on 16 vCPUs (AMD EPYC, Intel Xeon).", "rev-vdW-DF2 relaxation of a slab in our DFT code (80 atoms): 58 s on 16 vCPUs (Intel Xeon).", "rev-vdW-DF2 single point on a slab in our DFT code, with a search for lower electronic states, 3 runs (80 to 88 atoms): 29 to 641 s each on 16 vCPUs (AMD EPYC, Intel Xeon).", "r²SCAN+rVV10 single point on a slab in our DFT code, with a search for lower electronic states, 2 runs (80 to 88 atoms): 193 to 311 s each on 16 vCPUs (AMD EPYC).", "optB88-vdW single point on a slab in our DFT code, with a search for lower electronic states, 2 runs (80 to 88 atoms): 49 to 69 s each on 16 vCPUs (AMD EPYC).", "RPBE single point on a slab in our DFT code, with a search for lower electronic states, 2 runs (80 to 88 atoms): 56 to 61 s each on 16 vCPUs (AMD EPYC, Intel Xeon).", "searches for saddles and their ends with a learned potential, and not DFT (88 atoms): 18 s on one shared H100.", "rev-vdW-DF2 force constants of an adsorbate by finite differences in our DFT code, 2 runs (88 atoms): 493 to 598 s each on 16 vCPUs (AMD EPYC, Intel Xeon)."]}